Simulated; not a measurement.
{"series": "Scattering at the faces of NiAl (CsCl type), with a thin quenched layer of Al2O3", "what_changes": "the face", "about": "These values are gathered from the members' own records, and the series may have further members that aren't given here. A pair of members is compared in the methods that have both. The methods disagree on it if two put it in opposite orders, each by more than any stated margin, and it's otherwise too close to tell if one is within that margin. Signs are counted likewise. A percentage is null where the mean size is within the margin. Agreement between methods doesn't show that they're right.", "quantities": [{"quantity": "drift_lost", "methods_and_checks": ["Plane-wave PAW DFT in the DFT code gave the probabilities with which the face reflects each Bloch state at the Fermi level of a half-infinite crystal into each other one. Boltzmann's equation then gave what that costs a current along the face, with the crystal's own band velocities and one mean free path for all states. Nothing is fitted. Structures were relaxed in r²SCAN (with rVV10 under a sheet), in cells about 1 nm wide, but for steps and ordered layers. A learned potential first relaxed any defects and roughness, and annealed or melted any cover that was laid at random, which may have ordered. All methods share those structures. Faces and their endings were chosen by their geometry, and not by their energies. drift_lost is 0 for a face that keeps every electron's velocity along it, and 1 for a diffuse one, and it passes 1 where electrons are turned back. One minus it is the specularity that gives a thick film the same resistivity under Fuchs' boundary condition on this crystal's own Fermi surface. That isn't the one that the free-electron formula would fit, nor the share that keeps its wavevector. The added resistivity times the thickness is for one such face on a film that is much thicker than the mean free path, and doesn't depend on that path. Both are means over the current's directions in the face, unless one is named. A point defect's cross-section is the rise in drift_lost over the flat bare face's, times the area for each defect. The atoms are frozen. Left out are roughness on scales beyond the cell, any conduction by surface states or by a covering layer itself, collisions while an electron lingers at the face, and a thin film's own quantised bands. This method missed its lab check. The main method differed from 14 measured rises in resistivity of thin single-crystal films, of 6 elemental metals, by a factor of 1.8 on average (all too low), with a guessed roughness or cover and the other face diffuse. In the one magnet it was over fourfold too low. It differed from 12 measured effects of covering or roughening a face by a factor of 2.0 on average, and on differences between one metal's covers did hardly better than predicting none. Nearly all of those measurements are from one laboratory. No compound has a firm check. Earlier calculations of scattering at faces missed too. For adsorbates in eight small cells, a cutoff of 570 eV, a thicker slab and a denser self-consistent mesh each moved drift_lost by at most 1.5%, four times the summed k-points by at most 3% (but one bare face's by 7%), and a deeper and finer relaxation by at most 6%. Cells 1.5 times as wide moved it by at most 3% for four rough faces and by +13% for an oxidised one, and raised four lone adsorbates' cross-sections by 0 to 23%. A smearing of 0.2 eV can itself change a face's reflections. Quantum wave packets, in tight-binding models fitted to DFT, were run on wide unrelaxed films 4 to 10 nm thick, with a lifetime of 15 fs. Their rise over the bulk's resistivity was the following multiple of this model's for the same finite film: 1.07 to 1.4 for rough Cu(111) and Cu(100), 1.4 to 1.6 for rough Rh(111), 1.6 to 2.4 for rough Mo(100), 0.8 to 0.9 for flat Cu(111), 1.2 to 1.3 for flat Rh(111), and 1.6 to 1.9 for flat Mo(100). On flat Cu(100) they gave a rise of 2 to 4%, where this model gives under 0.5%."], "members": [{"member": "NiAl(100), ending in Al", "note": "Its two samples' drift_lost differs by 0.10.", "r²SCAN": 0.675, "PBEsol": 0.676, "LAK": 0.665}, {"member": "NiAl(110)", "note": "Its two samples' drift_lost differs by 0.09.", "r²SCAN": 0.651, "PBEsol": 0.63, "LAK": 0.663}, {"member": "NiAl(111), ending in Al", "note": "Its two samples' drift_lost differs by 0.08.", "r²SCAN": 0.818, "PBEsol": 0.801, "LAK": 0.823}], "agreement": {"margin": 0.02, "all methods": {"on_each_member's_sign": {"agree": 3, "disagree": 0}, "on_each_pair's_order": {"agree": 2, "disagree": 0, "too_close_to_tell": 1}}, "PBEsol against r²SCAN": {"on_each_member's_sign": {"agree": 3, "disagree": 0}, "on_each_pair's_order": {"agree": 3, "disagree": 0}, "mean_difference": -0.0123, "mean_absolute_difference_as_percent_of_the_mean_size": 1.8, "mean_absolute_difference_in_changes_between_members_as_percent_of_their_mean_size": 13.2}, "LAK against r²SCAN": {"on_each_member's_sign": {"agree": 3, "disagree": 0}, "on_each_pair's_order": {"agree": 2, "disagree": 0, "too_close_to_tell": 1}, "mean_difference": 0.00233, "mean_absolute_difference_as_percent_of_the_mean_size": 1.3, "mean_absolute_difference_in_changes_between_members_as_percent_of_their_mean_size": 13.2}}}, {"quantity": "one face's added resistivity times the film's thickness, in µΩ cm nm", "methods_and_checks": ["Plane-wave PAW DFT in the DFT code gave the probabilities with which the face reflects each Bloch state at the Fermi level of a half-infinite crystal into each other one. Boltzmann's equation then gave what that costs a current along the face, with the crystal's own band velocities and one mean free path for all states. Nothing is fitted. Structures were relaxed in r²SCAN (with rVV10 under a sheet), in cells about 1 nm wide, but for steps and ordered layers. A learned potential first relaxed any defects and roughness, and annealed or melted any cover that was laid at random, which may have ordered. All methods share those structures. Faces and their endings were chosen by their geometry, and not by their energies. drift_lost is 0 for a face that keeps every electron's velocity along it, and 1 for a diffuse one, and it passes 1 where electrons are turned back. One minus it is the specularity that gives a thick film the same resistivity under Fuchs' boundary condition on this crystal's own Fermi surface. That isn't the one that the free-electron formula would fit, nor the share that keeps its wavevector. The added resistivity times the thickness is for one such face on a film that is much thicker than the mean free path, and doesn't depend on that path. Both are means over the current's directions in the face, unless one is named. A point defect's cross-section is the rise in drift_lost over the flat bare face's, times the area for each defect. The atoms are frozen. Left out are roughness on scales beyond the cell, any conduction by surface states or by a covering layer itself, collisions while an electron lingers at the face, and a thin film's own quantised bands. This method missed its lab check. The main method differed from 14 measured rises in resistivity of thin single-crystal films, of 6 elemental metals, by a factor of 1.8 on average (all too low), with a guessed roughness or cover and the other face diffuse. In the one magnet it was over fourfold too low. It differed from 12 measured effects of covering or roughening a face by a factor of 2.0 on average, and on differences between one metal's covers did hardly better than predicting none. Nearly all of those measurements are from one laboratory. No compound has a firm check. Earlier calculations of scattering at faces missed too. For adsorbates in eight small cells, a cutoff of 570 eV, a thicker slab and a denser self-consistent mesh each moved drift_lost by at most 1.5%, four times the summed k-points by at most 3% (but one bare face's by 7%), and a deeper and finer relaxation by at most 6%. Cells 1.5 times as wide moved it by at most 3% for four rough faces and by +13% for an oxidised one, and raised four lone adsorbates' cross-sections by 0 to 23%. A smearing of 0.2 eV can itself change a face's reflections. Quantum wave packets, in tight-binding models fitted to DFT, were run on wide unrelaxed films 4 to 10 nm thick, with a lifetime of 15 fs. Their rise over the bulk's resistivity was the following multiple of this model's for the same finite film: 1.07 to 1.4 for rough Cu(111) and Cu(100), 1.4 to 1.6 for rough Rh(111), 1.6 to 2.4 for rough Mo(100), 0.8 to 0.9 for flat Cu(111), 1.2 to 1.3 for flat Rh(111), and 1.6 to 1.9 for flat Mo(100). On flat Cu(100) they gave a rise of 2 to 4%, where this model gives under 0.5%."], "members": [{"member": "NiAl(100), ending in Al", "note": "Its two samples' drift_lost differs by 0.10.", "r²SCAN": 7.67, "PBEsol": 7.74, "LAK": 7.5}, {"member": "NiAl(110)", "note": "Its two samples' drift_lost differs by 0.09.", "r²SCAN": 9.01, "PBEsol": 8.67, "LAK": 9.23}, {"member": "NiAl(111), ending in Al", "note": "Its two samples' drift_lost differs by 0.08.", "r²SCAN": 12.91, "PBEsol": 12.54, "LAK": 13.05}], "agreement": {"margin": 0.3, "all methods": {"on_each_member's_sign": {"agree": 3, "disagree": 0}, "on_each_pair's_order": {"agree": 3, "disagree": 0}}, "PBEsol against r²SCAN": {"on_each_member's_sign": {"agree": 3, "disagree": 0}, "on_each_pair's_order": {"agree": 3, "disagree": 0}, "mean_difference": -0.213, "mean_absolute_difference_as_percent_of_the_mean_size": 2.6, "mean_absolute_difference_in_changes_between_members_as_percent_of_their_mean_size": 8.4}, "LAK against r²SCAN": {"on_each_member's_sign": {"agree": 3, "disagree": 0}, "on_each_pair's_order": {"agree": 3, "disagree": 0}, "mean_difference": 0.0633, "mean_absolute_difference_as_percent_of_the_mean_size": 1.8, "mean_absolute_difference_in_changes_between_members_as_percent_of_their_mean_size": 7.4}}}]}